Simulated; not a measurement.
{"title": "The resistivity that dilute Y adds to Mo", "method": "Plane-wave PAW DFT in our DFT code, at 570 eV with a Fermi–Dirac smearing of 0.1 eV. In a small cell of 64 sites, r²SCAN relaxed each defect from one or more shaken starts with no symmetry, and the lowest end was searched for lower electronic and magnetic states in each functional but LAK, which is run without spin, and only where r²SCAN finds no moment. A moment that gains under 0.01 eV is dropped. That form, and up to two within 0.2 eV of it, were then relaxed with their symmetry held in a large cell of 216 sites at the crystal's own lattice, which chose between them. The resistivity is that of a lone defect in the infinite metal, to all orders in the large cell's self-consistent potential (on 4×4×4 k-points), and is averaged over its equivalent sites and orientations. One at.% is one defect for each 100 of the crystal's atoms. PBEsol, RPBE and LAK take the same structure, scaled to their own volume of the crystal. It's the cold, dilute limit, with no phonons, clusters or Kondo effect, and with no spin–orbit coupling unless that is named.", "our tests": "In our r²SCAN tests on about ten symmetric defects in six good metals, a denser mesh or a smearing of 0.04 eV changed the resistivity by at most 2%, and a cell of half the size by at most 4% (or 5% for one very weak scatterer). On 28 impurities' places, about twice as many fresh starts of the same kinds found nothing lower by more than about 0.01 eV, but other kinds of start often did. The functionals' spread is no bound on the error. Where H, B, C, N, O, F, P, S, Cl or Ar stands for a host atom, it was also searched from farther off that site. That found a lower form or pair at about one site in five, as their records say. Other guests had that search only in a few roomy hosts. About 600 of the searched sites also had a wider search in VASP, which led to a still lower form or pair at about 4% of them, so some of the rest probably have one too.", "lab check": "This method passed its lab check on elemental metals. The main method differed from the measured residual resistivities of 67 solutes and vacancies, in 12 elemental metals, by 30% on average, where our limit for passing is 35%. The 6 vacancies were off by a factor of 1.6 on average (5 too high), and the 12 solutes in cobalt by a factor of 1.6 on average (11 too low). The worst was a magnetic solute, too low by a factor of 4.9 in r²SCAN, but within a quarter in three other functionals. The main method differed from 6 less certain values, among them Ru's only two, by a factor of 2.3 on average. We found no measurement for Rh, Ir or a compound.", "host": {"formula": "Mo", "structure": "bcc", "space group": "Im-3m (229)", "a, b and c in r²SCAN, Å": [3.151, 3.151, 3.151]}, "defects": [{"defect": "Y on the Mo site", "the added resistivity in the dilute limit, in µΩ·cm per at.%, as a mean over directions": {"r²SCAN": 3.1, "PBEsol": 2.78, "RPBE": 2.92, "LAK": 3.7}, "the methods' range, as % of their mean": 29, "that resistivity from the small cell, in r²SCAN": {"relaxed": 2.94, "with the host's atoms left on their sites": 2.35}, "the relaxed defect, in r²SCAN": {"nearest atoms' distances from it, Å (and those of their sites in the perfect crystal)": ["8 Mo at 2.82 (2.73)", "6 Mo at 3.19 (3.15)"], "largest move of a host atom, Å": 0.09, "swelling of the crystal at a fixed number of sites, Å³, from the stress": 7.9, "Bader charge, e": 1.24}, "search": {"starts": 1}, "doubts": ["Some of these results are doubtful; see the notes after them."], "notes_on_the_results": {"doubts": ["Its r²SCAN energy of formation is about 0.3 eV lower than in the small cell, and so may not have converged."]}}], "series": ["The resistivity of Y in place of an atom in conductors for wiring", "The resistivity of foreign atoms on the Mo site of Mo"], "structures, in r²SCAN": {"crystal": {"primitive vectors, Å": [[-1.5755, 1.5755, 1.5755], [1.5755, -1.5755, 1.5755], [1.5755, 1.5755, -1.5755]], "atoms, Å": ["Mo 0 0 0"], "supercell, in primitive vectors": [[6, 0, 0], [0, 6, 0], [0, 0, 6]]}, "Y on the Mo site": {"place in the crystal, Å": [0.0, 0.0, 0.0], "nearest atoms, from there": ["Y 0 0 0", "Mo 1.626 1.626 -1.626", "Mo -1.626 -1.626 1.626", "Mo 1.626 -1.626 1.626", "Mo -1.626 1.626 -1.626", "Mo -1.626 1.626 1.626", "Mo 1.626 1.626 1.626", "Mo 1.626 -1.626 -1.626", "Mo -1.626 -1.626 -1.626", "Mo 3.187 0 0", "Mo -3.187 0 0", "Mo 0 3.187 0", "Mo 0 0 3.187", "Mo 0 -3.187 0", "Mo 0 0 -3.187", "Mo 0 -3.163 3.163", "Mo 0 3.163 -3.163", "Mo -3.163 0 3.163", "Mo 3.163 3.163 0", "Mo 3.163 0 3.163", "Mo -3.163 3.163 0", "Mo 0 3.163 3.163", "Mo 0 -3.163 -3.163", "Mo 3.163 0 -3.163", "Mo 3.163 -3.163 0", "Mo -3.163 0 -3.163", "Mo -3.163 -3.163 0"]}}, "run_times": ["r²SCAN relaxation of the perfect crystal in our DFT code (1 atoms): 5 s on 8 vCPUs (AMD EPYC).", "r²SCAN relaxations from several starts, without symmetry, in our DFT code (64 atoms): 1,126 s on 16 vCPUs (Intel Xeon 6975P-C).", "r²SCAN search for lower electronic states in our DFT code (64 atoms): 1,191 s on 16 vCPUs (Intel Xeon).", "PBEsol stresses of the perfect crystal, for its volume, in our DFT code (1 atoms): 10 s on 8 vCPUs (AMD EPYC).", "PBEsol search for lower electronic states in our DFT code (64 atoms): 156 s on 16 vCPUs (AMD EPYC).", "RPBE stresses of the perfect crystal, for its volume, in our DFT code (1 atoms): 6 s on 8 vCPUs (AMD EPYC).", "RPBE search for lower electronic states in our DFT code (64 atoms): 226 s on 16 vCPUs (Intel Xeon 6975P-C).", "r²SCAN relaxation in our DFT code (216 atoms): 409 s on 16 vCPUs (AMD EPYC 9755).", "r²SCAN residual resistivity in our DFT code, 3 runs (64 to 216 atoms): 79 to 1,057 s each on 16 vCPUs (AMD EPYC 9755, Intel Xeon 6975P-C).", "PBEsol residual resistivity in our DFT code, in which at least one calculation stopped for want of memory: 681 s on 16 vCPUs (Intel Xeon 6975P-C).", "PBEsol residual resistivity in our DFT code (216 atoms): 34 s on one H100.", "RPBE residual resistivity in our DFT code (216 atoms): 758 s on 16 vCPUs (Intel Xeon 6975P-C).", "LAK stresses of the perfect crystal, for its volume, in our DFT code (1 atoms): 7 s on 8 vCPUs (AMD EPYC).", "LAK residual resistivity in our DFT code, in which at least one calculation stopped for want of memory: 689 s on 16 vCPUs (Intel Xeon).", "LAK residual resistivity in our DFT code (216 atoms): 27 s on one H100.", "r²SCAN single point on the perfect supercell in our DFT code, 2 runs (64 to 216 atoms): 11 to 58 s each on 16 vCPUs (AMD EPYC).", "PBEsol single point on the perfect supercell in our DFT code (216 atoms): 51 s on 16 vCPUs (AMD EPYC).", "RPBE single point on the perfect supercell in our DFT code (216 atoms): 58 s on 16 vCPUs (AMD EPYC).", "r²SCAN stresses of the perfect crystal, for its volume, in our DFT code (1 atoms): 6 s on 8 vCPUs (AMD EPYC)."]}